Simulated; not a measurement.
{"formula": "Cd2OS", "space_group": "I-42d", "property": "a calculation that gave no result", "of": {"calculation": "a search for hops corrected by DFT", "settings": {"ion": "Cd", "by": "vacancy", "directions": 1}}, "method": {"name": "a search for hops corrected by DFT, for the crystal as relaxed in r²SCAN", "program": "UPET 0.3.1, and the DFT code"}, "notes": ["The remaining notes are on the crystal's structure and ground state.", "The gap of an oxide of Zn, Cd, In or tetravalent Sn in r²SCAN is often half the real one."], "structure": {"cell": {"a": 5.477, "c": 10.806}, "sites": [["Cd", "8d", 0.1973, 0.25, 0.125], ["O", "4a", 0, 0, 0], ["S", "4b", 0, 0, 0.5]], "relaxed_in": "r²SCAN", "starting_structure": "a calculated one from the Alexandria database"}, "ground_state": {"method": "r²SCAN", "program": "dft", "energy_above_hull_meV_per_atom": 72, "magnetic_order": "none"}, "notes_on_the_results": {"notes": ["No barrier is given for Cd by vacancies, since DFT didn't settle the saddle in 10 steps from the learned potential's structure. The search ran in the learned potential PET-MAD, in a supercell of 64 atoms that repeats every 11.0 Å, with the crystal's lattice held. The vacancy is made by removing Cd²⁺, against a uniform background charge. As the potential relaxes it in this supercell, without DFT, the vacancy can rest in several forms. The lowest turned up only along one of the paths, and is on a single site. Another, which is 0.85 eV higher, is on a single site. In r²SCAN, the plain vacancy is the lowest, and the form that turned up along a path is as low. Energies are counted from the vacancy's lowest form, and the potential's values, in the same supercell, are in brackets. Those values and all of the potential's other figures below come from structures that the potential relaxed and DFT didn't. The potential's figures are counted from its own lowest form, which it puts 0.85 eV below the one that is lowest in r²SCAN. The hop calculated in r²SCAN is one of 4.07 Å, with its saddle at 0.66 eV (1.15). DFT's steps broke off before they had settled the saddle at 0.66 eV, so that energy is only the last step's, and is no result. The potential's own energies, on structures that it relaxed and DFT didn't, give 1.15 eV in this supercell. Taken as they stand, DFT's give a path in all three directions at 0.66 eV. That figure comes from a run that broke down, so it is no result. The potential's own figures are also in doubt, since the vacancy's forms shift against each other by 0.42 eV between supercells of 64 and 320 atoms. Within one search, any second potential only recalculates the energies, with no atom moved, and its figures aren't given here."]}, "run_times": {"this_calculation": ["The learned potential PET-MAD, relaxations and nudged elastic bands for a vacancy's hops, then single points of the smaller cell in PET-OMat (63 atoms, at least 3 paths, minima and saddles relaxed again with 319 atoms): 49 min on 16 vCPUs (AMD EPYC).", "The learned potential PET-MAD, finite-difference Hessian to precondition DFT's steps, 3 runs (63 atoms): 47 to 49 s each on 4 vCPUs (AMD EPYC), summing to 2.4 min.", "r²SCAN single point, 24 runs (63 atoms, 9 k-points, charged cell): 20 to 39 s each on 16 vCPUs (AMD EPYC), summing to 11 min.", "Together these used 16 vCPU-hours."]}}